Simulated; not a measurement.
{"formula": "Y4N2Te2S", "space_group": "C2/m", "property": "Seebeck coefficient against doping and temperature", "of": {"carriers": "electrons"}, "method": {"name": "Boltzmann equation at a constant relaxation time, on r²SCAN's bands with spin–orbit coupling", "program": "The DFT code and BoltzTraP2 26.3.1", "known_error": "In our only tests with gaps over 1 eV in r²SCAN, on three oxides and TiCoSb, whose gaps reach 2.2 eV, it fell short of all 14 measured coefficients, typically by a third."}, "notes": ["BoltzTraP2 interpolated the bands from 441 k-points that symmetry leaves distinct, and misses further points near the edges by about 1 meV.", "Each mass is that of one parabolic band with as many electrons and the same conductivity or Seebeck coefficient. Those are of the electrons alone, and count the undoped crystal's own among them.", "While one sign of carrier conducts, the coefficient depends on how the relaxation time changes with energy, and not on its length. The second set of values has scattering in proportion to the density of states, which in doped crystals missed measurements by more, nearly always falling short, and sometimes had the wrong sign.", "The highest power factor is sought among the dopings of 10¹⁷ to 10²¹ per cm³ that give the coefficient the carriers' own sign, and leave the Fermi level within 0.5 eV of the gap.", "Doping only moves the Fermi level in the static crystal's bands, which is crude at 10²¹ per cm³. Phonon drag and polarons are left out, and whether the crystal can be so doped or so heated isn't calculated."], "caution": "Some of these results are doubtful; see the notes after them.", "structure": {"cell": {"a": 13.88, "b": 4.023, "c": 10.491, "beta": 131.75}, "sites": [["Y", "4i", 0.2406, 0, 0.3623], ["Y", "4i", 0.4493, 0, 0.1405], ["N", "4i", 0.3482, 0, 0.6412], ["Te", "4i", 0.1548, 0, 0.7596], ["S", "2a", 0, 0, 0]], "relaxed_in": "r²SCAN", "starting_structure": "a calculated one, made by putting other elements into a structure from the Materials Project or the Crystallography Open Database and relaxing it with the learned potential PET-OMat"}, "values": {"net_doping_per_cm3": [1e+18, 1e+19, 1e+20, 1e+21], "seebeck_coefficient_microvolt_per_K": {"300 K": [-553, -357, -173, -35], "600 K": [-635, -437, -242, -63], "900 K": [-623, -474, -277, -84]}, "seebeck_coefficient_with_scattering_by_density_of_states_microvolt_per_K": {"300 K": [-491, -297, -128, -39], "600 K": [-599, -402, -215, -78], "900 K": [-577, -459, -267, -101]}, "seebeck_coefficient_by_axis_microvolt_per_K": {"best conducting": {"300 K": [-563, -366, -181, -40], "600 K": [-645, -447, -252, -70], "900 K": [-638, -483, -286, -90]}, "second": {"300 K": [-527, -330, -148, 9], "600 K": [-600, -402, -206, -7], "900 K": [-568, -431, -233, -26]}, "third": {"300 K": [-528, -330, -140, 10], "600 K": [-588, -390, -192, -3], "900 K": [-505, -420, -222, -30]}}, "conductivity_over_relaxation_time_1e18_per_ohm_m_s": {"300 K": [0.036, 0.36, 3.4, 26], "600 K": [0.032, 0.32, 3.1, 25], "900 K": [0.03, 0.29, 2.8, 24]}, "conductivity_over_relaxation_time_by_axis_1e18_per_ohm_m_s": {"best conducting": {"300 K": [0.08, 0.79, 7.8, 69], "600 K": [0.075, 0.75, 7.4, 67], "900 K": [0.075, 0.72, 7.1, 65]}, "second": {"300 K": [0.021, 0.21, 1.8, 7.3], "600 K": [0.014, 0.14, 1.3, 6.2], "900 K": [0.012, 0.11, 1.0, 5.4]}, "third": {"300 K": [0.008, 0.078, 0.68, 1.9], "600 K": [0.0052, 0.051, 0.46, 1.7], "900 K": [0.0041, 0.037, 0.34, 1.6]}}, "undoped_seebeck_coefficient_microvolt_per_K": {"600 K": 205, "900 K": 75}, "undoped_seebeck_coefficient_with_scattering_by_density_of_states_microvolt_per_K": {"600 K": 543, "900 K": 245}, "undoped_seebeck_coefficient_by_axis_microvolt_per_K": {"best conducting": {"600 K": 188, "900 K": 14}, "second": {"600 K": 317, "900 K": 199}, "third": {"600 K": 75, "900 K": 483}}, "undoped_conductivity_over_relaxation_time_1e18_per_ohm_m_s": {"600 K": 0.00017, "900 K": 0.01}, "undoped_conductivity_over_relaxation_time_by_axis_1e18_per_ohm_m_s": {"best conducting": {"600 K": 0.00039, "900 K": 0.024}, "second": {"600 K": 8.6e-05, "900 K": 0.0046}, "third": {"600 K": 2.4e-05, "900 K": 0.0022}}, "undoped_carriers_of_each_sign_per_cm3": {"600 K": 2100000000000000.0, "900 K": 1.6e+17}, "fermi_level_above_the_conduction_band_bottom_eV": {"300 K": [-0.1, -0.04, 0.03, 0.21], "600 K": [-0.26, -0.14, -0.01, 0.21], "900 K": [-0.44, -0.26, -0.07, 0.2]}, "conductivity_mass_in_electron_masses": {"300 K": [0.78, 0.78, 0.82, 1.1], "600 K": [0.89, 0.89, 0.92, 1.1], "900 K": [0.98, 0.98, 1.0, 1.2]}, "seebeck_mass_in_electron_masses": {"300 K": [1.6, 1.6, 1.6, 1.2], "600 K": [1.5, 1.5, 1.5, 1.1], "900 K": [1.3, 1.3, 1.3, 0.98]}, "highest_power_factor_over_relaxation_time_1e10_W_per_m_K2_s": {"300 K": 10, "600 K": 21, "900 K": 28}, "doping_at_that_power_factor_per_cm3": {"300 K": 1e+20, "600 K": 3e+20, "900 K": 3e+20}, "seebeck_coefficient_at_that_power_factor_microvolt_per_K": {"300 K": -146, "600 K": -168, "900 K": -177}, "gap_of_these_bands_eV": 1.12}, "ground_state": {"method": "r²SCAN", "program": "dft", "energy_above_hull_meV_per_atom": 2, "magnetic_order": "none"}, "notes_on_the_results": {"notes": ["The undoped crystal's own electrons and holes change the coefficient by 10 μV/K or more up to 10¹⁸ per cm³ at 900 K, and the second set's often at heavier doping and lower temperature too. Those values hang on the gap, and on giving electrons and holes the same relaxation time. r²SCAN usually makes a gap too narrow. HSE06 gives these bands a gap of 1.51 eV.", "The bands have a gap of 1.12 eV, against a gap of 1.17 eV without spin–orbit coupling.", "Within 0.3 eV of their bottom, the conduction bands have minima at a point near k = (0.62, 0, −0.8) (2 valleys). Here k is in the reciprocal axes of the conventional cell. Valleys with a barrier of under 15 meV between them count as one.", "The undoped values hang on the gap, and the coefficient above all on the assumption that electrons and holes have the same relaxation time. At 600 K they hold only for a perfect crystal, since a real one's defects can outnumber so few carriers. At 600 K the coefficient can be tens of μV/K off, since the sums count no state over 18 kT from the Fermi level. At 300 K the gap is too wide for the sums to give them.", "The values without an axis are for grains of all orientations side by side. In so low a symmetry the axes are the conductivity's principal ones, which are found anew at each doping and temperature. It can conduct under 5% as well along the third as it does at best, so the coefficient there is of little use, and a few carriers of the other sign can set it.", "The remaining notes are on the crystal's structure and ground state.", "Without spin–orbit coupling, a narrow gap in r²SCAN of a compound of Sb, Te, Hg or Tl can be too wide as well as too narrow."]}, "run_times": {"this_property": ["r²SCAN+SOC single point with band energies, 3 runs (9 atoms, 48 k-points): from 16 s (bands at 55 k-points) to 29 s (bands at 178 k-points) on 16 vCPUs (AMD EPYC), summing to 72 s.", "BoltzTraP2, band interpolation and Boltzmann transport (9 atoms, 5 bands, 441 irreducible k-points): 4 s on 4 vCPUs (Intel Xeon).", "BoltzTraP2, band interpolation and search for valleys (9 atoms, 5 bands, 441 irreducible k-points): 4 s on 4 vCPUs (Intel Xeon).", "Together these used 20 vCPU-minutes."]}}